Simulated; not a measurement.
{"formula": "C6H4HgN4S2", "space_group": "C2/c", "property": "band gap under pressure", "method": {"name": "r²SCAN+rVV10, from cells of slightly less and more volume with the shape and atoms relaxed, at 0 K", "program": "dft", "known_error": "In our tests of r²SCAN on nine mostly stiff crystals without moments, the gap's dE/d ln V was on average 1.0 eV from the measured one and its dE/dP 7 meV per GPa, though a soft crystal's error per GPa can be many times that."}, "notes": ["Its molecules, chains or layers are only weakly bound to one another, so the modulus, and any slope per GPa, is rough.", "The slopes leave out spin–orbit coupling, which can change them.", "The remaining notes are on the crystal's structure and ground state.", "The gap in r²SCAN+rVV10 is typically 20 to 30% too narrow, by our tests."], "values": {"gap_slope_with_pressure_meV_per_GPa": -198, "gap_slope_with_log_volume_eV": 2.94, "least_direct_gap_slope_with_log_volume_eV": 2.88, "hydrostatic_bulk_modulus_GPa": 14.9}, "structure": {"cell": {"a": 11.881, "b": 7.935, "c": 10.91, "beta": 118.9}, "sites": [["Hg", "4e", 0, 0.1043, 0.25], ["C", "8f", 0.0575, 0.4922, 0.8694], ["C", "8f", 0.0588, 0.317, 0.8691], ["C", "8f", 0.1588, 0.0435, 0.6078], ["N", "4e", 0, 0.4215, 0.25], ["N", "4e", 0, 0.7701, 0.25], ["N", "8f", 0.1266, 0.1354, 0.5125], ["H", "8f", 0.1039, 0.4358, 0.4658], ["H", "8f", 0.1073, 0.2469, 0.9663], ["S", "8f", 0.2101, 0.0844, 0.2429]], "relaxed_in": "r²SCAN+rVV10", "starting_structure": "a measured one from the Crystallography Open Database"}, "ground_state": {"method": "r²SCAN+rVV10", "program": "dft", "energy_above_hull_meV_per_atom": 305, "band_gap_eV": 2.52, "band_gap_with_spin_orbit_eV": 2.49, "magnetic_order": "none"}, "notes_on_the_results": {"notes": ["With 2% less and more volume (steps of 0.02 in ln V), and the shape and atoms relaxed, the pressure changes by +0.32 and −0.27 GPa, which is a bulk modulus of 14.9 GPa. Each 1% of volume changes a by 0.30%, b by 0.35% and c by 0.20%, and the angles too.", "The r²SCAN+rVV10 gap changes by −59 meV when squeezed and by +59 meV when stretched, so dE/d ln V is 2.94 eV and dE/dP is −197.5 meV per GPa.", "The least direct gap changes by −57 meV when squeezed and by +58 meV when stretched, so its dE/d ln V is 2.88 eV and its dE/dP is −193.8 meV per GPa."]}, "run_times": {"this_property": ["r²SCAN+rVV10 relaxation in a fixed cell, 9 runs (34 atoms, 96 k-points): from 15 s (1 step) to 78 s (6 steps) on 16 vCPUs, summing to 5.2 min.", "r²SCAN+rVV10 single point with band energies, 3 runs (34 atoms, 30 k-points, bands at 39 k-points): 10 to 15 s each on 16 vCPUs (AMD EPYC), summing to 35 s.", "Together these used 93 vCPU-minutes."]}}